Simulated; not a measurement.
{"formula": "La2ScAlS6", "space_group": "P2_1/c", "property": "lattice thermal conductivity", "of": {"temperature_K": 300}, "method": {"name": "the phonons' Boltzmann equation with three-phonon, four-phonon and isotope scattering, and wave-like tunnelling between branches, on forces from r²SCAN", "program": "The DFT code, phono3py 4.13 and FourPhonon 1.3, with our own scripts for the force constants", "known_error": "In our test of r²SCAN near 300 K on 44 crystals that are bonded in three dimensions, it lay typically 13% above single crystals' measured values and 50% above polycrystals', and one in ten was off by a factor of 2."}, "notes": ["The crystal is taken as perfectly ordered, and any mixing of its elements on one kind of site, as in a solid solution, would usually lower the conductivity, and greatly if their masses differ widely.", "The conductivity is a mean over directions, for the perfect lattice as it is at 0 K, whether or not that survives to this temperature.", "The force constants were fitted to the forces in 70 randomly displaced supercells, with Born charges found by perturbation theory with r²SCAN.", "The strongest bonds set the cubic forces' share, which says little of a loosely held atom.", "The carriers' medians are weighted by the heat that each mode carries, and that of the free path needn't be the product of the other two. These medians follow whichever modes still carry the heat, so more scattering can raise them.", "Branches are counted from the lowest at each wavevector.", "The phonons' mesh has 315 wavevectors, and a listed mode's share of the heat is that of all its equivalent wavevectors together. The modes nearest Γ also stand for the longer waves that the mesh misses, so their shares, and those of the lowest frequencies, depend on the mesh.", "Tunnelling between branches is in the conductivity, and is left out of the shares of the heat and of the medians.", "An element's sites are numbered in the order in which the structure lists them.", "Wavevectors q are in the reciprocal axes of the conventional cell.", "The remaining notes are on the crystal's structure and ground state.", "The gap in r²SCAN is typically 20 to 30% too narrow, by our tests."], "structure": {"cell": {"a": 6.523, "b": 7.056, "c": 11.451, "beta": 124.4}, "sites": [["La", "4e", 0.282, 0.0912, 0.752], ["Sc", "2a", 0, 0, 0], ["Al", "2d", 0.5, 0, 0.5], ["S", "4e", 0.1547, 0.0204, 0.2585], ["S", "4e", 0.2449, 0.6839, 0.0508], ["S", "4e", 0.3709, 0.1977, 0.052]], "relaxed_in": "r²SCAN", "starting_structure": "a calculated one from the Alexandria database"}, "values": {"conductivity_W_per_m_K": 2.4, "conductivity_by_axis_W_per_m_K": {"a": 2.1, "b": 2.3, "c": 2.5}, "principal_conductivities_W_per_m_K": [2.1, 2.3, 2.8], "isotopically_pure_conductivity_W_per_m_K": 2.4, "conductivity_in_100_nm_grains_W_per_m_K": 1.8, "conductivity_by_axis_within_one_100_nm_grain_W_per_m_K": {"a": 1.6, "b": 1.7, "c": 1.9}, "frequency_below_which_heat_is_carried_in_100_nm_grains_cm-1": {"50%": 57, "90%": 267}, "percent_of_heat_by_the_lowest_three_branches_in_100_nm_grains": 57, "lattice_thermal_diffusivity_mm2_per_s": 1.4, "isochoric_heat_capacity_MJ_per_m3_K": 1.74, "heat_carriers": {"median_free_path_nm": 27, "median_speed_km_per_s": 2.6, "median_lifetime_ps": 9.8, "percent_of_heat_capacity_that_carries_half_the_heat": 0.6}, "frequency_below_which_heat_is_carried_cm-1": {"50%": 49, "90%": 217}, "percent_of_heat_by_frequency_cm-1": {"0 to 50": 51, "50 to 100": 27, "100 to 150": 6, "150 to 200": 5, "200 to 250": 3, "250 to 300": 3, "over 300": 5}, "percent_of_heat_by_branch": {"1": 19, "2": 25, "3": 25, "4": 3, "5": 1, "6": 1, "7 to 60": 26}, "modes_that_carry_the_most_heat": [{"branch": 3, "at": "q = (1/9, 0, −1/5)", "equivalent_wavevectors": 2, "frequency_cm-1": 35, "speed_km_per_s": 5.1, "lifetime_ps": 27, "percent_of_heat": 3.6}, {"branch": 3, "at": "q = (1/9, 0, 0)", "equivalent_wavevectors": 2, "frequency_cm-1": 37, "speed_km_per_s": 5.1, "lifetime_ps": 25, "percent_of_heat": 3.5}, {"branch": 2, "at": "q = (0, 1/7, 0)", "equivalent_wavevectors": 2, "frequency_cm-1": 24, "speed_km_per_s": 3.5, "lifetime_ps": 49, "percent_of_heat": 3.5}, {"branch": 3, "at": "q = (0, 1/7, 1/5)", "equivalent_wavevectors": 4, "frequency_cm-1": 56, "speed_km_per_s": 4.8, "lifetime_ps": 14, "percent_of_heat": 2.9}, {"branch": 2, "at": "q = (0, 0, 1/5)", "equivalent_wavevectors": 2, "frequency_cm-1": 25, "speed_km_per_s": 3.5, "lifetime_ps": 41, "percent_of_heat": 2.7}, {"branch": 3, "at": "q = (0, 0, 1/5)", "equivalent_wavevectors": 2, "frequency_cm-1": 40, "speed_km_per_s": 5.1, "lifetime_ps": 18, "percent_of_heat": 2.5}, {"branch": 3, "at": "q = (1/9, 1/7, 0)", "equivalent_wavevectors": 4, "frequency_cm-1": 54, "speed_km_per_s": 4.8, "lifetime_ps": 11, "percent_of_heat": 2.4}, {"branch": 1, "at": "q = (1/9, 0, −1/5)", "equivalent_wavevectors": 2, "frequency_cm-1": 19, "speed_km_per_s": 2.9, "lifetime_ps": 52, "percent_of_heat": 2.3}], "heat_capacity_weighted_anharmonic_linewidth_percent_of_frequency": 2.6, "cubic_forces_at_classical_thermal_displacements_percent_of_harmonic": 18, "four_phonon_percent_of_heat_carrying_phonons_scattering": 6, "tunnelling_percent_of_conductivity": 16}, "ground_state": {"method": "r²SCAN", "program": "dft", "energy_above_hull_meV_per_atom": 28, "magnetic_order": "none"}, "notes_on_the_results": {"notes": ["The direction of the lowest principal value lies 4° from a.", "The conductivity would be 5% higher without four-phonon scattering, and unchanged in the relaxation-time approximation.", "Our own correction for the longest sound waves, which phono3py's mesh samples poorly, gives 14% of the conductivity.", "The grains' walls are taken to scatter every phonon. The conductivity in grains includes 0.38 W/(m K) of tunnelling, which was calculated again with the walls' scattering added to the modes' widths. The values by axis within one grain include tunnelling.", "Tunnelling isn't calculated again for the mean values without four-phonon scattering and with one isotope of each element, but is held at 0.38 W/(m K).", "By the fitted force constants, the lowest optical mode at Γ is 68 cm⁻¹, with 71% of its kinetic energy on La and 19% on S; and the lowest mode of the waves that double the cell, at q = (1/2, 0, 0), is 44 cm⁻¹, moving the atoms mostly along a, with 67% of its kinetic energy on La and 26% on S (17% on S1). A mode can be low because its atoms are heavy, so these shares needn't show which atom is held most loosely.", "A separate calculation of its harmonic spectrum, by frozen waves, found no imaginary mode at its own wavevectors."]}, "run_times": {"this_property": ["Drawing of randomly displaced supercells: 2 s on 4 vCPUs (AMD EPYC).", "r²SCAN single point, 74 runs: from 13 s (60 atoms, 2×2×2 k-mesh) to 61 s (100 atoms, 12 k-points) on 16 vCPUs, summing to 29 min.", "r²SCAN DFPT permittivity and Born charges with their ground state (20 atoms, 36 k-points, further k-points of its own for the field's response): 40 s on 16 vCPUs (AMD EPYC).", "phono3py and FourPhonon, phonon Boltzmann transport with three-phonon scattering and randomly sampled four-phonon processes, after a fit of force constants to given forces (20 atoms, 315 three-phonon q-points): 6.3 min on 16 vCPUs (AMD EPYC).", "Together these used 9.5 vCPU-hours."]}}